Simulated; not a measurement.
{"formula": "C4H4O6Pb", "space_group": "P2_12_12_1", "property": "orbital make-up of the electronic states", "method": {"name": "r²SCAN+rVV10, with Löwdin's projections of the states", "program": "our DFT code", "known_error": "In our tests on 61 crystals, our DFT code and VASP agreed within 0.05 eV on a centre and 1 point on a share nine times in ten, but another choice of orbitals often changes a share by 10 to 60% of itself, and typically moves a centre by 0.1 eV, or by 0.3 for an early metal's d and 0.7 for a metal's p."}, "notes": ["Our DFT code projects the states on free atoms' orbitals, made orthogonal by Löwdin's method, and our own script averages over energy, so counts and shares are approximate.", "A shell's centre is the mean energy of the middle 80% of its filled states, over all its element's atoms, and its marks are the means around their 10% and 90% points. Its count includes its share of the bonds, so a formally empty shell has one too.", "Energies are from the valence-band top, and states are counted down to −12 eV, or −17 for Pb 6s. A shell may have gaps between its marks, so its centre is a mean and needn't be a level. Weight in a distant band can pull a mark far out, and the centre too.", "The shares of the highest filled and the lowest empty state are means over any states that are degenerate with them. Those within 0.3 eV can differ, since a flatter band nearby can outweigh that state.", "The rest of the states lies in shells that aren't named, such as most elements' outer s, or in no orbital, as between the atoms.", "These states are calculated without spin–orbit coupling, which would split Pb 6p.", "The remaining notes are on the crystal's structure and ground state.", "The gap in r²SCAN+rVV10 is typically 20 to 30% too narrow, by our tests.", "With spin–orbit coupling a gap in r²SCAN+rVV10 is usually too narrow, so it needn't be nearer the real one than the gap without."], "caution": "Some of these results are doubtful; see the notes after them.", "structure": {"cell": {"a": 8.028, "b": 8.181, "c": 8.707}, "sites": [["Pb", "4a", 0.0929, 0.202, 0.2542], ["H", "4a", 0.0306, 0.6012, 0.7171], ["H", "4a", 0.0112, 0.8422, 0.8416], ["H", "4a", 0.1216, 0.8701, 0.464], ["H", "4a", 0.1261, 0.6145, 0.9765], ["C", "4a", 0.0388, 0.0279, 0.6992], ["C", "4a", 0.0707, 0.4975, 0.9428], ["C", "4a", 0.1856, 0.1294, 0.6383], ["C", "4a", 0.2193, 0.3858, 0.9151], ["O", "4a", 0.0277, 0.9439, 0.4318], ["O", "4a", 0.0976, 0.8832, 0.7679], ["O", "4a", 0.1476, 0.2628, 0.5745], ["O", "4a", 0.1695, 0.9266, 0.1472], ["O", "4a", 0.1704, 0.561, 0.3262], ["O", "4a", 0.2236, 0.2507, 0.9859]], "relaxed_in": "r²SCAN+rVV10", "starting_structure": "a measured one from the Crystallography Open Database"}, "values": {"filled_shells": {"Pb 6s": {"electrons_per_atom": 1.9, "centre_eV": -5.19, "lower_mark_eV": -8.4, "upper_mark_eV": -0.7}, "Pb 6p": {"electrons_per_atom": 0.9, "centre_eV": -3.95, "lower_mark_eV": -7.7, "upper_mark_eV": -0.9}, "H 1s": {"electrons_per_atom": 0.5, "centre_eV": -6.22, "lower_mark_eV": -10.2, "upper_mark_eV": -2.1}, "C 2p": {"electrons_per_atom": 2.2, "centre_eV": -5.98, "lower_mark_eV": -9.7, "upper_mark_eV": -1.8}, "O 2p": {"electrons_per_atom": 4.7, "centre_eV": -3.63, "lower_mark_eV": -8.0, "upper_mark_eV": -0.9}}, "shares_within_0.3_eV_of_the_valence_band_top_percent": {"O 2p": 67, "Pb 6s": 15, "C 2p": 11, "Pb 6p": 2, "H 1s": 1, "the rest": 4}, "shares_within_0.3_eV_of_the_conduction_band_bottom_percent": {"C 2p": 40, "O 2p": 24, "Pb 6p": 24, "H 1s": 4, "the rest": 7}, "shares_of_the_highest_filled_state_percent": {"O 2p": 66, "Pb 6s": 17, "C 2p": 11, "Pb 6p": 1, "H 1s": 1, "the rest": 4}, "shares_of_the_lowest_empty_state_percent": {"C 2p": 37, "Pb 6p": 33, "O 2p": 19, "H 1s": 4, "the rest": 7}}, "ground_state": {"method": "r²SCAN+rVV10", "program": "our DFT code", "energy_above_hull_meV_per_atom": 133, "magnetic_order": "none"}, "notes_on_the_results": {"notes": ["What a shell has below the lowest energy that is counted, as in the 2s bands of N, O and F, is left out, so its count can be short. That limit may run through a band here, so the marks and centres of H 1s may depend on it.", "The remaining notes are on the crystal's structure and ground state.", "The ground state's band edges weren't searched for again with spin–orbit coupling, so its gap with that may be too wide."]}, "run_times": {"this_property": ["Our DFT code, r²SCAN+rVV10 single point with density of states (60 atoms, 3×3×3 k-mesh, 7×7×7 k-mesh for the density of states): 1.9 min on 16 vCPUs (AMD EPYC)."]}}